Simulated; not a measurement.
{"formula": "SrLa4ON4", "space_group": "I4/m", "property": "dielectric response", "method": {"name": "r²SCAN perturbation theory, at 0 K", "program": "dft", "known_error": "In our tests against measurements, in r²SCAN, electronic permittivities of main-group and closed-shell compounds were typically 4% too high (65 crystals)."}, "notes": ["In our tests on crystals that have gaps under 1.5 eV and no Pb or Bi, the electronic permittivity was up to 40% off.", "The indices and the reflectance, at normal incidence, hold well below the gap and above the vibrations, and the polarisability is by Clausius and Mossotti's relation. A single permittivity is a mean over directions, and the single index and the reflectance follow from the mean electronic permittivity. The principal indices are listed lowest first, and the birefringence is their spread.", "Tensors have x along a and y in the plane of a and b, and a Born tensor is that of the atom at its site's listed position, with a row for each direction of the field.", "The listed frequencies are harmonic, at Γ and transverse, with each degenerate set given once, and a negative one is imaginary. Stability away from Γ wasn't calculated."], "caution": "Some of these results are doubtful; see the notes after them.", "structure": {"cell": {"a": 8.378, "c": 5.26}, "sites": [["Sr", "2a", 0, 0, 0], ["La", "8h", 0.1967, 0.3998, 0], ["O", "2b", 0, 0, 0.5], ["N", "8h", 0.1035, 0.6848, 0]], "relaxed_in": "r²SCAN", "starting_structure": "a calculated one, made by putting other elements into a structure from the Materials Project or the Crystallography Open Database and relaxing it with the learned potential PET-OMat"}, "values": {"static_permittivity": null, "electronic_permittivity": 8.0, "ionic_permittivity": null, "refractive_index": 2.83, "principal_refractive_indices": [2.781, 2.781, 2.92], "birefringence": 0.139, "reflectance_below_the_gap": 0.228, "electronic_polarisability_Å3_per_formula_unit": 30.8, "static_permittivity_tensor": null, "electronic_permittivity_tensor": [[7.73, 0, 0], [0, 7.73, 0], [0, 0, 8.53]], "born_charges_e": [{"site": "Sr", "mean": 2.79, "tensor": [[2.85, -0.04, 0], [0.04, 2.85, 0], [0, 0, 2.68]]}, {"site": "La", "mean": 4.39, "tensor": [[4.33, -0.28, 0], [-0.44, 4.28, 0], [0, 0, 4.56]]}, {"site": "O", "mean": -3.15, "tensor": [[-3.51, -0.2, 0], [0.2, -3.51, 0], [0, 0, -2.44]]}, {"site": "N", "mean": -4.3, "tensor": [[-4.27, -0.39, 0], [-0.36, -4.01, 0], [0, 0, -4.62]]}], "infrared_active_frequencies_cm-1": [-66, 30, 120, 140, 159, 240, 244, 375], "permittivity_that_each_adds": null, "other_optical_frequencies_cm-1": [105, 107, 110, 113, 140, 167, 211, 233, 237, 254, 344, 402], "highest_polar_longitudinal_frequency_cm-1": 477}, "ground_state": {"method": "r²SCAN", "program": "dft", "energy_above_hull_meV_per_atom": 20, "magnetic_order": "none"}, "notes_on_the_results": {"notes": ["The least direct gap is only 0.85 eV in r²SCAN, whose gaps are usually too narrow, so the electronic permittivity and the figures that grow with it may be too large. In our tests r²SCAN's ε∞ was 7% above measurement in GaAs, but 29% in Cu₂O, whose band edge has d states.", "The static permittivity is too unsure to count as a result. A vibration at Γ is imaginary, at 66i cm⁻¹, so in r²SCAN the crystal would distort, unless zero-point motion or heat holds it. The ions' response holds only at a minimum. Moving the atoms along the vibration at 66i cm⁻¹ would lower the space group to I4. From the electrons and the real vibrations alone, the static permittivity would be 1705 in the plane of a and b and 11.3 along c, with a mean of 1140. That leaves out a polar vibration that came out imaginary or at zero, so a real crystal's value may be far higher for a field along that vibration's dipole.", "The lowest optical vibration's kinetic energy is 81% N and 12% La, and the highest one's 98% N.", "The structure's symmetry forbids piezoelectricity.", "The remaining notes are on the crystal's structure and ground state.", "At its size, the gap in r²SCAN is typically 20 to 40% too narrow, by our tests, and can be under half the real one."]}, "run_times": {"this_property": ["r²SCAN DFPT Γ-point phonons, permittivity and Born charges with their ground state (10 atoms, 160 k-points, further k-points of its own for the field's response): 54 s on 16 vCPUs (AMD EPYC)."]}}